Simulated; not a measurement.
{"title": "Diffusion of Na through OsAl, by Os vacancies", "series": ["Guests in OsAl, on the Os site", "Na in intermetallic compounds, on a host atom's site"], "method": "Plane-wave PAW DFT in our DFT code, in a neutral periodic cell of the ideal crystal, of fixed size, at 0 K, with no zero-point energy or spin–orbit coupling. The learned potential PET-MAD-S 1.6 proposed starting structures, and gives none of the values. r²SCAN relaxed them with quicker settings: a 2×2×2 k-mesh, a smearing of 0.2 eV, coarser grids, larger cores for a host's late metals, and plane waves that fade out around 390 eV. r²SCAN's energies are single points at those structures, on a 5×5×5 mesh (interpolated from a coarser one) with that cutoff at 570 eV and a search for lower electronic and magnetic states, and are extrapolated from a smearing of 0.1 eV to none. PBEsol, RPBE and optB86b-vdW gave single points on the coarse mesh, with spin only where r²SCAN has moments and with those structures stretched to each one's own lattice, and take r²SCAN's correction for the mesh.", "search": "The potential found 7 forms and tried 45 paths between them. r²SCAN then made 9 relaxations, screened the saddles that could matter by single points, and made 3 climbing-image elastic bands, from bent starts. No saddle's vibrations were calculated. The search allows one vacancy, within 5.4 Å of the guest, and at most one host atom on a wrong site, so it leaves out clusters of vacancies. This is diffusion through the perfect lattice, while in a real film grain boundaries are often much faster.", "definitions": "The migration barrier is the highest saddle of the lowest path found on which the guest can travel without end, over the defect's lowest form. The pair has to travel as a whole, so the vacancy must also get round the guest, or leave it and come back. A binding energy is positive where the two attract. The activation energies are the highest saddle over the lone guest on its site, with and without the cost of making the vacancy, and hold at low temperature while few guests are paired. But where a vacancy costs less than the binding energy, most guests on these sites are paired in equilibrium, so the one with equilibrium vacancies counts from the pair, and equals the migration barrier. Clusters aren't allowed for. A guest that prefers another sort of site has to pay that difference too. A removed host atom goes to a reservoir at either of two limits. Each is where the host meets that pure element (hexagonal close-packed Os; face-centred cubic Al) or, if that comes first, where the other element's vacancies cost nothing. Each method has its own limits, which are named as in r²SCAN. These are outer bounds, which ignore antisites, the host's other compounds and any that the guest would form. A relaxation volume is by how much the defect would swell a free crystal, and directions are on the conventional cell's three axes.", "known_errors": "Against measurements, the main method's activation energies with equilibrium vacancies, taken at a pure element's chemical potential or midway between the two and not at these records' narrower limits, were 51% off on average (2.25 eV, and at worst 101% too high, for Mo in MoSi₂) for 10 cases in TiC, ZrC, NbC, NiAl, MoSi₂, TiSi₂, CoSi₂ and TiN, and 9 were too high. That misses our mark for the values. The other functionals erred alike. The cell's size and the search's limits explain a part. The rest, which wasn't tested, is probably that real samples are off stoichiometry, and diffuse by clusters of defects or along boundaries. So diffusion in a real film may be many decades faster. The barrier wasn't checked apart from the other terms. In tests, a final mesh 1.6 times as dense moved 9 barriers by 0.01 eV on average (0.4% of their size, and 0.03 eV at most), and 21 vacancies' formation energies by 0.03 eV on average (1.4% of their size, and 0.13 eV at most). Cells of twice the size moved 14 barriers by 0.09 eV on average (3.0% of their size, and 0.39 eV at most), and 12 vacancies' formation energies by 0.07 eV on average (2.3% of their size, and 0.29 eV at most). VASP in our DFT code's place moved 7 barriers by 0.01 eV on average (0.3% of their size, and 0.02 eV at most), and 4 vacancies' formation energies by 0.01 eV on average (0.3% of their size, and 0.02 eV at most). The search can miss a lower path or form. Of 53 routes that a test searched again, twice as hard and with other potentials, 4 ended with a saddle or a resting form over 0.1 eV lower, and 2 with one that much higher, by up to 23% of the barrier. Binding energies are less sure in proportion. The denser mesh moved 7 of them by 0.03 eV on average (9% of their size, and 0.06 eV at most), and the larger cells moved 10 by 0.04 eV (10%, and 0.14 eV at most).", "doubts": ["Some of these results are doubtful; see the notes after them."], "host": {"name": "OsAl", "structure": "CsCl type", "space_group": "Pm-3m (221)", "r²SCAN lattice constants, Å": [2.998, 2.998, 2.998], "r²SCAN bulk modulus, GPa": 253, "supercell": "108 sites, at least 12.72 Å from their images", "formation energy, eV per atom": {"r²SCAN": -0.44, "PBEsol": -0.35, "RPBE": -0.36, "optB86b-vdW": -0.37}, "r²SCAN mean Bader charges, e": {"Os": -2.29, "Al": 2.29}, "r²SCAN chemical potentials, in eV from the pure elements'": {"Os-rich": {"Os": 0.0, "Al": -0.89}, "Al-rich": {"Os": -0.89, "Al": 0.0}}}, "values": {"migration barrier, eV": {"r²SCAN": 3.02, "PBEsol": 3.06, "RPBE": 2.82, "optB86b-vdW": 2.87}, "vacancy's formation energy, eV": {"against pure Os": {"r²SCAN": 1.46, "PBEsol": 1.39, "RPBE": 1.25, "optB86b-vdW": 1.36}, "Os-rich": {"r²SCAN": 1.46, "PBEsol": 1.39, "RPBE": 1.25, "optB86b-vdW": 1.36}, "Al-rich": {"r²SCAN": 0.57, "PBEsol": 0.69, "RPBE": 0.53, "optB86b-vdW": 0.63}}, "activation energy with equilibrium vacancies, eV": {"Os-rich": {"r²SCAN": 4.02, "PBEsol": 4.06, "RPBE": 3.68, "optB86b-vdW": 3.86}, "Al-rich": {"r²SCAN": 3.13, "PBEsol": 3.36, "RPBE": 2.95, "optB86b-vdW": 3.12}}, "binding energy of the lowest pair, eV": {"r²SCAN": 0.46, "PBEsol": 0.39, "RPBE": 0.39, "optB86b-vdW": 0.37}, "activation energy at a fixed concentration of vacancies, eV": {"r²SCAN": 2.56, "PBEsol": 2.67, "RPBE": 2.42, "optB86b-vdW": 2.49}, "r²SCAN binding energy of a pair 5.19 Å apart, partly with the quicker settings, eV": 0.03, "the path's highest hop that moves the guest": {"in which": "the guest moves 2.78 Å", "its top over the lowest pair, eV": {"r²SCAN": 0.81, "PBEsol": 0.81, "RPBE": 0.75, "optB86b-vdW": 0.8}}, "directions": "That barrier is for travel in all three dimensions.", "agreement": "r²SCAN, PBEsol, RPBE and optB86b-vdW put the migration barrier from 2.82 to 3.06 eV, a spread of 8% of r²SCAN's value."}, "rates": {"about": "Each is log₁₀ of a rate in s⁻¹, as ν exp(−E/kT) with that functional's energy. ν is 2.9 THz, the frequency in a sine-shaped well of the limiting hop's r²SCAN height, length and mass. That leaves out the entropy and the number of equivalent hops, which can add two or more decades, and an error of 0.1 eV is 0.75 decades at 400 °C.", "one pair's passages over the highest saddle": {"100 °C": {"r²SCAN": -28.3, "PBEsol": -28.9, "RPBE": -25.6, "optB86b-vdW": -26.3}, "400 °C": {"r²SCAN": -10.2, "PBEsol": -10.4, "RPBE": -8.6, "optB86b-vdW": -9.0}, "800 °C": {"r²SCAN": -1.7, "PBEsol": -1.9, "RPBE": -0.8, "optB86b-vdW": -1.0}}}, "the lowest form, in r²SCAN": {"form": "The guest is on a site of Os, 0.11 Å from its centre. Empty site: Os (2.9 Å from the guest).", "guest's nearest atoms' distances, Å": {"Al": [2.71, 2.71, 2.71, 2.71, 2.76, 2.76, 2.76, 2.76], "Os": [2.98, 2.98, 2.98, 2.98, 3.13]}, "guest's Bader charge, e": 0.72, "guest's Bader volume, Å³": 6.9, "guest's moment, μB": 0.0, "relaxation volume, Å³": 6.0, "atoms around the guest (x y z from it, Å)": "Al 1.62 -1.63 1.44; Al -1.62 -1.62 1.44; Al -1.63 1.63 1.44; Al 1.63 1.62 1.44; Al 1.56 1.56 -1.65; Al 1.56 -1.56 -1.65; Al -1.56 1.56 -1.65; Al -1.56 -1.56 -1.65; Os 0.00 2.98 -0.09; Os -2.98 0.00 -0.09; Os 2.98 0.00 -0.09; Os 0.00 -2.98 -0.09; Os 0.00 0.00 -3.13"}, "the highest saddle, in r²SCAN": {"on a hop in which": "an atom of Os moves 3.04 Å", "that atom's nearest atoms' distances, Å": {"Al": [2.39, 2.39, 2.42, 2.42]}, "guest's nearest atoms' distances, Å": {"Al": [2.66, 2.66, 2.69, 2.69, 2.75, 2.75, 2.76, 2.76], "Os": [2.96, 2.97, 3.04, 3.04, 3.06, 3.28]}, "guest's Bader charge, e": 0.73, "guest's Bader volume, Å³": 6.7, "guest's moment, μB": 0.0, "relaxation volume, Å³": 8.7, "atoms around the guest (x y z from it, Å)": "Al 1.73 1.28 -1.56; Al -1.73 1.28 -1.56; Al 1.59 1.50 1.57; Al -1.60 1.50 1.57; Al 1.59 -1.63 -1.55; Al -1.59 -1.63 -1.55; Al 1.53 -1.66 1.59; Al -1.53 -1.66 1.59; Os 0.00 -0.07 -2.96; Os 0.00 -0.03 2.97; Os 3.03 -0.11 0.06; Os -3.03 -0.11 0.06; Os 0.00 -3.06 -0.02; Os 0.00 2.96 -1.40"}, "path": {"about": "Energies here are r²SCAN's with the quicker settings, over form A, which is the lowest with the final ones. These hops can be repeated without end, and each round advances the guest by 2.12 Å along [0 1 1] on average.", "forms": {"A": {"energy, eV": 0.0, "form": "The guest is on a site of Os, 0.11 Å from its centre. Empty site: Os (2.9 Å from the guest)."}, "B": {"energy, eV": 0.42, "form": "The guest is on a site of Os, 0.01 Å from its centre. Empty site: Os (4.2 Å from the guest)."}}, "hops": [{"from": "A", "to": "B", "in which": "an atom of Os moves 3.04 Å", "top, eV": 3.14}, {"from": "B", "to": "A", "in which": "an atom of Os moves 3.04 Å", "top, eV": 3.14}, {"from": "A", "to": "A", "in which": "the guest moves 2.78 Å", "top, eV": 0.79}]}, "notes_on_the_results": {"doubts": ["A host atom's hop limits the path, and atoms can take wrong sites well under its top. Cycles with two host atoms on wrong sites weren't tried, so the barrier is an upper bound."]}, "run_times": ["r²SCAN relaxation of the perfect supercell, in our DFT code (108 atoms): 31 s on 16 vCPUs (AMD EPYC).", "r²SCAN single points at the full cutoff, on the fine mesh with a search for lower electronic states, and on the coarse mesh, in our DFT code, 6 runs (107 to 108 atoms): 37 to 47 s each on one H100.", "single points in PBEsol, RPBE, optB86b-vdW, in our DFT code, 4 runs (107 to 108 atoms): 12 to 23 s each on one H100.", "relaxations of a reference crystal or molecule in each functional, in our DFT code, 8 runs (1 to 2 atoms): 6 to 22 s each on 8 vCPUs (AMD EPYC).", "a search for forms and paths with the learned potential PET-MAD-S 1.6, which only proposes structures (107 atoms): 625 s on 8 vCPUs (AMD EPYC).", "a stretch of the search for the lowest path, which is many r²SCAN relaxations and elastic bands, in our DFT code (107 atoms): 72 s on one H100.", "a search for single sites' forms with the learned potential PET-MAD-S 1.6, which only proposes structures, 2 runs (107 to 108 atoms): 81 to 306 s each on 4 vCPUs (AMD EPYC, Intel Xeon).", "r²SCAN relaxations of one site, in our DFT code, 2 runs (107 to 108 atoms): 28 to 40 s each on 8 vCPUs (AMD EPYC, AMD EPYC 9755)."]}